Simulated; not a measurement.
{"formula": "SrPd2Ag10", "space_group": "Fmmm", "property": "plasma frequency and Fermi velocity", "method": {"name": "r²SCAN", "program": "The DFT code and BoltzTraP2 26.3.1", "known_error": "In our tests on 28 metals, its plasma frequencies missed the measured ones by 13% in the median and were mostly too high, most of all in the magnets Fe and FeSn, at 1.7 and 2.6 times the measured."}, "notes": ["BoltzTraP2 interpolated the bands from 2835 irreducible k-points. The sums over the Fermi surface are at 300 K, without spin–orbit coupling. The plasma frequency is Drude's, unscreened. All electrons are taken to have one mean free path λ, which isn't calculated. Correlations that make electrons heavier are left out."], "values": {"plasma_frequency_eV": 5.33, "rms_fermi_velocity_1e5_m_per_s": 8.28, "resistivity_times_mean_free_path_1e-16_ohm_m2": 14.9, "lowest_plasma_frequency_eV": 5.2, "highest_plasma_frequency_eV": 5.42, "resistivity_times_mean_free_path_along_best_axis_1e-16_ohm_m2": 14.0, "resistivity_times_mean_free_path_along_worst_axis_1e-16_ohm_m2": 16.1}, "structure": {"cell": {"a": 5.493, "b": 13.23, "c": 13.471}, "sites": [["Sr", "4a", 0, 0, 0], ["Pd", "8e", 0.25, 0.25, 0], ["Ag", "8d", 0.25, 0, 0.25], ["Ag", "16m", 0, 0.1115, 0.3899], ["Ag", "16m", 0, 0.1788, 0.1729]], "relaxed_in": "r²SCAN", "starting_structure": "a calculated one from the Alexandria database"}, "ground_state": {"method": "r²SCAN", "program": "dft", "energy_above_hull_meV_per_atom": 32, "magnetic_order": "none"}, "notes_on_the_results": {"notes": ["The plasma frequency is 5.42 eV along c, 5.38 along a and 5.20 along b, with a root mean square of 5.33. On their own k-mesh, these sums have 0.30 states per eV and atom at the Fermi level.", "The resistivity times λ is 14.0 × 10⁻¹⁶ Ω m² along a, 14.8 along c and 16.1 along b, with a harmonic mean of 14.9."]}, "run_times": {"this_property": ["r²SCAN single point with band energies, 13 runs (13 atoms, 180 k-points): from 25 s (bands at 407 k-points) to 66 s (bands at 709 k-points) on 16 vCPUs, summing to 8.8 min.", "BoltzTraP2, band interpolation and Boltzmann transport, 5 runs (13 atoms, 5 bands): from 8 s (69 irreducible k-points) to 67 s (2,835 irreducible k-points) on 4 vCPUs (AMD EPYC), summing to 1.9 min.", "Together these used 2.5 vCPU-hours."]}}